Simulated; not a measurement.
{"formula": "RaFe2Se4", "space_group": "I4/m", "property": "electric field gradients and quadrupole couplings", "method": {"name": "r²SCAN+rVV10", "program": "dft", "known_error": "In our tests on 74 crystals, none a known magnet or with a U, 83 quadrupole couplings lay typically 10% from the measured ones, but small ones can be far off, and in four salts with nearly degenerate d orbitals Fe's Mössbauer splittings were mostly 1.6 to 3 times too large."}, "notes": ["The gradients are for atoms at rest. Vzz is the tensor's principal value of largest size.", "We haven't compared a gradient at Ra with measurement, so the known error doesn't cover it.", "The gradients are those of the magnetic state, whose order, uneven filling of the orbitals or slight distortion can give a site a gradient or an asymmetry that the structure's symmetry forbids. Where it makes a site's atoms differ, the largest is given.", "The values leave out spin–orbit coupling.", "The remaining notes are on the crystal's structure and ground state.", "Nearly all the compounds of Ra from which the hull is built are copies of like elements' compounds, so a missing competing phase is likelier than usual.", "Without a U, the gap in r²SCAN+rVV10 of a compound with moments on an open d shell can be several times too narrow.", "r²SCAN+rVV10 can choose the wrong magnetic order, or give one to a crystal that really has none."], "structure": {"cell": {"a": 8.109, "c": 5.511}, "sites": [["Ra", "2a", 0, 0, 0], ["Fe", "4d", 0, 0.5, 0.25], ["Se", "8h", 0.2029, 0.383, 0]], "relaxed_in": "r²SCAN+rVV10", "starting_structure": "a calculated one, made by putting other elements into a structure from the Materials Project or the Crystallography Open Database, with its cell estimated from like compounds, by learned potentials and a fit to DFT's volumes"}, "values": {"sites": {"Ra": {"Vzz_1e21_V_per_m2": 11.9, "asymmetry": 0.0}, "Fe": {"Vzz_1e21_V_per_m2": -2.04, "asymmetry": 0.0, "Vzz_axis": "along c"}, "Se": {"Vzz_1e21_V_per_m2": -10.6, "asymmetry": 0.3}}}, "ground_state": {"method": "r²SCAN+rVV10", "program": "dft", "energy_above_hull_meV_per_atom": 0, "magnetic_order": "antiferromagnetic"}, "notes_on_the_results": {"notes": ["By Löwdin's projections, Fe's d orbitals hold 6.44 electrons, and dxy + dx²−y² − (dxz + dyz)/2 − dz² is −0.03, with z along the axis of Vzz. These counts move charge from anions to cations, so they compare only between sites with like neighbours, and to about 0.03 electron. A positive imbalance makes Vzz more positive, but uneven p orbitals, which aren't counted, often outweigh it."]}, "run_times": {"this_property": ["r²SCAN+rVV10 single point with electric field gradients (7 atoms, 256 k-points, spin-polarised): 1.8 min on 4 vCPUs (Intel Xeon).", "r²SCAN+rVV10 single point (7 atoms, 256 k-points, spin-polarised): 2.2 min on 4 vCPUs (Intel Xeon).", "Together these used 16 vCPU-minutes."]}}